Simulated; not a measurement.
{"formula": "CaRh3C", "space_group": "Pm-3m", "property": "orbital make-up of the electronic states", "method": {"name": "r²SCAN, with Löwdin's projections of the states", "program": "our DFT code", "known_error": "In our tests on 61 crystals, our DFT code and VASP agreed within 0.05 eV on a centre and 1 point on a share nine times in ten, but another choice of orbitals often changes a share by 10 to 60% of itself, and typically moves a centre by 0.1 eV, or by 0.3 for an early metal's d and 0.7 for a metal's p."}, "notes": ["Our DFT code projects the states on free atoms' orbitals, made orthogonal by Löwdin's method, and our own script averages over energy, so counts and shares are approximate.", "A shell's centre is the mean energy of the middle 80% of its filled states, over all its element's atoms, and its marks are the means around their 10% and 90% points. Its count includes its share of the bonds, so a formally empty shell has one too.", "Energies are from the Fermi level, and states are counted down to −12 eV, or −17 for C 2p. A shell may have gaps between its marks, so its centre is a mean and needn't be a level. Weight in a distant band can pull a mark far out, and the centre too.", "Densities of states are of both spins, and are converged to about 5%, except beside narrow peaks and in dips. Those at the Fermi level are averaged over about 0.1 eV, so beside a steep edge they take in its tail.", "The rest of the states lies in shells that aren't named, such as most elements' outer s, or in no orbital, as between the atoms. Most metals' empty p shells aren't projected on, so their neighbours' counts and shares take in part of that weight.", "The empty d shell of Ca is projected on for the shares, and not for the counts.", "The d shell of Ca is wide enough to take in part of the neighbours' states, so its weight at the Fermi level can be too high."], "caution": "The crystal's structure or ground state is in some doubt; see the notes after the results.", "values": {"filled_shells": {"Rh 4d": {"electrons_per_atom": 8.2, "centre_eV": -2.44, "lower_mark_eV": -5.0, "upper_mark_eV": -0.8}, "C 2p": {"electrons_per_atom": 3.2, "centre_eV": -5.46, "lower_mark_eV": -7.1, "upper_mark_eV": -2.4}}, "states_at_the_fermi_level_per_eV_per_atom": 0.72, "mean_states_per_eV_per_atom_in_ranges_from_the_fermi_level": {"−1.5 to 0 eV": 1.03, "−0.3 to 0 eV": 0.69, "0 to 0.3 eV": 0.52, "0 to 1.5 eV": 0.43}, "shares_at_the_fermi_level_percent": {"Rh 4d": 91, "Ca 3d": 3, "C 2p": 1, "the rest": 6}, "states_at_the_fermi_level_per_eV_per_atom_of_its_element": {"Ca 3d": 0.094, "Rh 4d": 1.09, "C 2p": 0.043}}, "structure": {"cell": {"a": 4.133}, "sites": [["Ca", "1a", 0, 0, 0], ["Rh", "3c", 0, 0.5, 0.5], ["C", "1b", 0.5, 0.5, 0.5]], "relaxed_in": "r²SCAN", "starting_structure": "a calculated one, made by putting other elements into a structure from the Materials Project or the Crystallography Open Database and relaxing it with the learned potential PET-OMat"}, "ground_state": {"method": "r²SCAN", "program": "our DFT code", "energy_above_hull_meV_per_atom": 0, "magnetic_order": "ferromagnetic", "kind_of_order_is_decided_in_this_method": false}, "notes_on_the_results": {"notes": ["Within 1.5 eV of the Fermi level the density of states, per eV and atom and averaged over about 0.1 eV, is highest (1.75) at −1.20 eV. Within 1.5 eV of the Fermi level it is lowest (0.12) at +0.55 eV.", "The remaining notes are on the crystal's structure and ground state.", "The magnetic order is undecided, since the lowest states are too close to rank with confidence. DFT often gives a metal weak moments that the real one lacks, so this one's may not be real."]}, "run_times": {"this_property": ["Our DFT code, r²SCAN single point with density of states, 2 runs (5 atoms, 9×9×9 k-mesh, 16×16×16 k-mesh for the density of states, spin-polarised): 26 to 28 s each on 4 vCPUs (AMD EPYC).", "Of these, the runs added for the analysis of the shells (methods run: r²SCAN) used 1.7 vCPU-minutes.", "Of these, the runs added for the analysis of the Fermi level (methods run: r²SCAN) used 1.9 vCPU-minutes.", "A calculation may also rest on runs that weren't added for it."]}}